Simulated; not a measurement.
{"material": "amorphous Ge₃₁Ti₃₁Si₁₉Te₁₉ oxide", "family": "optical oxide films and glasses", "design": {"base": "Ge", "second": "Te", "second_percent": 19, "third": "Si", "third_percent": 19, "fourth": "Ti", "fourth_percent": 31}, "nominal_atomic_percent": {"Ge": 10.33, "O": 66.67, "Si": 6.33, "Te": 6.33, "Ti": 10.33}, "method": "One cell of this glass, which learned potentials quenched from the melt and DFT then relaxed. One cell's values scatter about the glass's. Springs kept the hot anions from pairing. So fast a quench leaves more disorder than a real glass has, and the composition may really crystallise or unmix. VASP then calculated the cells in r²SCAN+rVV10 at one k-point, without spin. A cell counts as relaxed if no force is over 0.15 eV/Å. A learned potential proposes how the ions follow a strain or a field, and directions in which it slides are pinned. That can leave one cell's modulus a fifth too high. The moduli are Voigt's averages, an upper bound. Neighbours are counted within 1.32 times the cation's usual distance to its three nearest anions, and their means are over the cations. The mean bond length averages each kind of bond's median. The formation energy is from the elements' crystals and molecules, whose runs had their own cutoff and k-meshes, with no correction. The electrons' responses are plain r²SCAN's. The spectrum is of independent electrons on a finer mesh, with the empty bands raised by HSE06's shift. Tauc's line is fitted where α is 30,000 to 200,000 per cm, and no gap is given where it ends well below the cells' lowest transitions. The index is at 633 nm, from ε∞ in a finite field, with that spectrum's dispersion.", "check_against_measurements": {"summary": "Against measurements on dense films and bulk glasses of oxides and oxynitrides, this method's mean error, and its root-mean-square error in a change, were: density 1% low and 5% (45 cases); Young's modulus 18% low and 21% (29 cases); index 1% high and 3% (34 cases); dielectric constant κ 3% low and 37% (76 cases); Tauc gap 13% low and 23% (31 cases, and 1 with no value). Over amorphous materials of all sorts, they were 1% high and 2% for 50 bond lengths, and 1% high and 13% for 53 coordination numbers. No formation energy or thermal conductivity was compared.", "properties": {"density": {"bar": "met", "least_change_taken_as_resolved": "12%"}, "Young's modulus": {"bar": "missed, with an error in a change of 21% (23% among films), against a bar of 11% and 64% for predicting no change", "least_change_taken_as_resolved": "26%"}, "refractive index": {"bar": "missed, with an error in a change of 4.1% among films, against a bar of 3.5% and 19% for predicting no change", "least_change_taken_as_resolved": "7%"}, "dielectric constant κ": {"bar": "missed, with an error in a change of 37% (45% among films), against a bar of 15% and 90% for predicting no change", "least_change_taken_as_resolved": "57%"}, "Tauc gap": {"bar": "missed, with an error in a change of 23%, against a bar of 9% and 39% for predicting no change", "least_change_taken_as_resolved": "26%"}, "mean bond length": {"bar": "missed, with an error in a change of 2.7% among films, against a bar of 2% and 22% for predicting no change", "least_change_taken_as_resolved": "4%"}, "mean coordination number": {"bar": "missed, with an error in a change of 13% (15% among films), against a bar of 10% and 69% for predicting no change", "least_change_taken_as_resolved": "17%"}}}, "atoms_in_the_cell": {"Ge": 10, "O": 64, "Si": 6, "Te": 6, "Ti": 10}, "density_g_per_cm3": 3.657, "youngs_modulus_gpa": 55.336, "mean_coordination": 4.344, "mean_bond_length_angstrom": 1.806, "formation_energy_ev_per_atom": -2.31, "static_dielectric_constant": 8.913, "refractive_index": 1.845, "tauc_gap_ev": 4.258, "bulk_modulus_gpa": 39.225, "shear_modulus_gpa": 21.874, "electronic_dielectric_constant": 3.276, "hse06_gap_between_levels_at_gamma_ev": 3.826, "failures": [], "structure_from_the_learned_potential": {"cubic_cell_side_angstrom": 11.267, "positions_angstrom": {"Ge": [[8.447, 8.071, 9.031], [0.724, 4.502, 7.442], [9.424, 1.684, 4.7], [1.931, 1.775, 8.937], [5.585, 2.461, 1.43], [5.566, 5.263, 0.415], [4.906, 7.987, 8.519], [6.003, 1.232, 7.057], [0.665, 6.161, 0.28], [0.301, 1.421, 2.249]], "O": [[8.299, 6.443, 9.587], [1.5, 1.109, 7.285], [1.484, 7.106, 10.331], [10.215, 6.411, 0.498], [5.689, 4.67, 10.034], [0.808, 9.565, 7.471], [6.296, 9.475, 0.962], [5.871, 11.073, 5.735], [2.724, 0.01, 9.242], [7.26, 5.549, 0.827], [4.227, 1.022, 7.279], [0.481, 9.614, 10.213], [8.378, 6.897, 5.108], [1.003, 10.472, 5.076], [1.57, 6.477, 1.711], [4.534, 4.007, 7.056], [5.091, 8.369, 3.009], [10.405, 11.029, 8.373], [9.105, 3.348, 5.104], [7.715, 8.76, 2.947], [7.471, 8.257, 7.608], [4.425, 6.564, 0.587], [4.33, 1.534, 3.976], [1.792, 8.844, 3.02], [3.248, 5.373, 9.201], [3.251, 6.314, 5.82], [7.475, 0.125, 7.511], [3.339, 2.682, 9.385], [6.578, 2.27, 0.012], [10.846, 2.628, 1.218], [8.531, 9.667, 5.51], [6.424, 2.278, 5.748], [3.37, 8.834, 5.3], [4.814, 4.018, 1.381], [0.959, 4.504, 11.09], [8.394, 1.149, 9.8], [3.142, 7.926, 8.558], [0.683, 3.226, 8.692], [9.533, 3.976, 10.485], [1.835, 3.935, 6.197], [8.037, 9.275, 10.228], [8.147, 0.757, 4.092], [10.105, 8.309, 8.601], [0.119, 11.202, 1.364], [10.386, 4.784, 6.871], [8.882, 2.755, 7.679], [10.927, 1.558, 3.843], [5.932, 10.874, 3.109], [6.116, 2.069, 8.683], [5.06, 9.642, 7.798], [3.484, 6.58, 3.312], [6.124, 11.104, 10.176], [10.0, 0.894, 6.22], [2.024, 1.701, 2.493], [1.134, 6.133, 7.929], [5.511, 6.607, 7.706], [4.39, 1.191, 1.232], [5.641, 5.872, 5.065], [2.711, 10.514, 0.779], [0.918, 1.448, 10.385], [6.057, 8.303, 5.509], [7.769, 5.003, 6.8], [5.579, 8.392, 10.062], [6.597, 2.433, 2.816]], "Si": [[11.087, 9.561, 8.772], [6.779, 1.326, 10.007], [2.257, 6.615, 8.995], [9.001, 3.975, 6.605], [6.247, 9.415, 2.56], [6.494, 9.603, 10.66]], "Te": [[3.195, 7.598, 1.739], [1.553, 8.62, 4.83], [3.578, 4.497, 5.502], [3.344, 10.649, 7.523], [9.027, 8.38, 4.239], [3.462, 0.407, 2.709]], "Ti": [[0.288, 11.21, 6.618], [8.764, 5.525, 11.05], [6.284, 1.231, 4.157], [11.13, 3.151, 10.779], [1.287, 10.924, 11.223], [8.97, 1.0, 8.089], [6.84, 9.69, 6.368], [4.429, 4.039, 8.898], [6.824, 6.479, 6.326], [4.547, 7.377, 4.646]]}}, "structure_relaxed_by_dft": {"cubic_cell_side_angstrom": 11.283, "positions_angstrom": {"Ge": [[8.452, 8.085, 9.05], [0.748, 4.481, 7.46], [9.413, 1.667, 4.706], [1.944, 1.749, 8.955], [5.614, 2.464, 1.459], [5.578, 5.286, 0.452], [4.911, 8.015, 8.516], [6.013, 1.27, 7.082], [0.674, 6.154, 0.247], [0.292, 1.424, 2.246]], "O": [[8.306, 6.441, 9.575], [1.53, 1.069, 7.283], [1.517, 7.114, 10.336], [10.233, 6.407, 0.442], [5.694, 4.682, 10.085], [0.811, 9.572, 7.468], [6.285, 9.491, 0.973], [5.856, 11.11, 5.748], [2.76, 11.278, 9.229], [7.285, 5.569, 0.831], [4.235, 1.046, 7.295], [0.504, 9.623, 10.213], [8.365, 6.972, 5.094], [0.981, 10.443, 5.076], [1.584, 6.446, 1.691], [4.591, 4.016, 7.099], [5.111, 8.351, 3.021], [10.427, 11.04, 8.373], [9.092, 3.338, 5.094], [7.729, 8.835, 2.976], [7.476, 8.299, 7.627], [4.427, 6.584, 0.624], [4.338, 1.555, 3.946], [1.762, 8.827, 3.028], [3.273, 5.378, 9.185], [3.297, 6.288, 5.86], [7.475, 0.157, 7.525], [3.337, 2.684, 9.415], [6.61, 2.271, 0.036], [10.887, 2.643, 1.202], [8.513, 9.722, 5.559], [6.422, 2.296, 5.748], [3.352, 8.825, 5.295], [4.856, 4.033, 1.436], [0.962, 4.502, 11.039], [8.412, 1.151, 9.812], [3.146, 7.933, 8.535], [0.68, 3.182, 8.694], [9.552, 3.972, 10.466], [1.916, 3.911, 6.266], [8.031, 9.277, 10.258], [8.133, 0.717, 4.126], [10.11, 8.331, 8.613], [0.072, 11.219, 1.358], [10.438, 4.733, 6.84], [8.863, 2.756, 7.67], [10.919, 1.539, 3.84], [5.91, 10.888, 3.124], [6.117, 2.091, 8.725], [5.069, 9.675, 7.798], [3.449, 6.614, 3.343], [6.14, 11.128, 10.199], [10.011, 0.886, 6.23], [2.019, 1.688, 2.506], [1.121, 6.123, 7.953], [5.549, 6.635, 7.709], [4.39, 1.221, 1.24], [5.675, 5.901, 5.061], [2.709, 10.605, 0.796], [0.919, 1.422, 10.403], [6.05, 8.341, 5.519], [7.817, 5.042, 6.789], [5.563, 8.421, 10.072], [6.656, 2.41, 2.825]], "Si": [[11.112, 9.572, 8.777], [6.796, 1.335, 10.037], [2.273, 6.618, 8.989], [9.017, 3.973, 6.595], [6.24, 9.429, 2.573], [6.486, 9.62, 10.687]], "Te": [[3.167, 7.595, 1.754], [1.543, 8.6, 4.838], [3.635, 4.479, 5.549], [3.355, 10.692, 7.502], [9.023, 8.472, 4.273], [3.46, 0.412, 2.687]], "Ti": [[0.282, 11.22, 6.607], [8.773, 5.515, 11.038], [6.266, 1.223, 4.169], [11.142, 3.142, 10.766], [1.251, 10.94, 11.255], [8.989, 1.008, 8.103], [6.804, 9.731, 6.401], [4.45, 4.027, 8.941], [6.854, 6.51, 6.33], [4.562, 7.389, 4.659]]}}, "run_times": ["melt and quench on the learned potential PET-MAD-S 1.6 (with VASP's single points, to correct its pressure), 6 runs (96 to 102 atoms): 12,506 to 14,632 s each on 4 vCPUs (AMD EPYC).", "r²SCAN+rVV10 relaxation in VASP, 6 runs (96 to 102 atoms): 1,491 to 5,481 s each on 16 vCPUs (AMD EPYC, Intel Xeon).", "r²SCAN response to a field in VASP, 4 runs (96 to 99 atoms): 1,585 to 4,109 s each on 16 vCPUs (AMD EPYC).", "r²SCAN response to a field in VASP (again, by damped steps, as the Born charges had missed their sum rule), 3 runs (96 to 99 atoms): 2,391 to 2,800 s each on 16 vCPUs (AMD EPYC).", "r²SCAN+rVV10 force constants in VASP, 4 runs (96 to 99 atoms): 1,259 to 1,741 s each on 16 vCPUs (AMD EPYC, Intel Xeon).", "r²SCAN+rVV10 elastic constants in VASP, 6 runs (96 to 102 atoms): 1,751 to 3,783 s each on 16 vCPUs (AMD EPYC).", "HSE06 levels in VASP, 4 runs (96 to 99 atoms): 239 to 346 s each on 16 vCPUs (AMD EPYC, Intel Xeon).", "r²SCAN optical spectrum in VASP, 4 runs (96 to 99 atoms): 642 to 2,001 s each on 16 vCPUs (AMD EPYC)."]}